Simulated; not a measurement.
{"formula": "C13H13BrCuN2O2", "space_group": "P-1", "property": "refractive index and optical absorption", "method": {"name": "r²SCAN+rVV10 by independent particles, moved to HSE06's gap, without excitons, local fields, phonons or spin–orbit coupling", "program": "dft", "known_error": "We have no test on magnets, and in our tests on 54 other crystals with direct gaps over 1.2 eV, it missed the refractive index measured below the gap by 3% on average."}, "notes": ["In a magnet one shift for all transitions is crude, and those within an ion's own shell, which colour many such crystals, are missing. Local fields, which are strong in a molecule or a molecular ion, would lower the index most along its bonds, and can halve the birefringence, though they hardly changed a carbonate's.", "The onsets share the error of HSE06's gap. In our tests on nine magnetic oxides of copper, HSE06's gap was always wider than the measured one, by 1.4 eV on average.", "The remaining notes are on the crystal's structure and ground state.", "r²SCAN binds monovalent Cu in oxides too weakly against divalent Cu and the metal, by about 0.1 eV for each Cu atom in our test against measurement. So it makes Cu₂O unstable against CuO and Cu, though the real one is stable. r²SCAN binds monovalent Cu in halides too weakly against divalent Cu and the metal, by 0.3 to 0.5 eV for each Cu atom in our tests against measurement. So it makes the real CuCl, CuBr and CuI unstable, and halides with less Cu too stable.", "Without a U, the gap in r²SCAN+rVV10 of a compound with moments on an open d shell can be several times too narrow.", "r²SCAN+rVV10 can choose the wrong magnetic order, or give one to a crystal that really has none."], "caution": "The crystal's structure or ground state is in some doubt; see the notes after the results.", "values": {"refractive_index_at_long_wavelengths": 1.96, "electronic_permittivity": 3.83, "refractive_index_at_589_nm": 2.14, "refractive_index_at_589_nm_by_polarisation": {"at 21° from a": 1.67, "at 47° from c": 2.05, "at 38° from b": 2.6}, "birefringence_at_long_wavelengths": 0.624, "birefringence_at_589_nm": 0.928, "abbe_number": null, "onset_of_direct_absorption_at_1_per_μm_eV": 2.6, "onset_above_band_gap_eV": 0.24, "onset_of_direct_absorption_at_10_per_μm_eV": 2.79, "direct_absorption_at_589_nm_per_μm": 0, "efficiency_of_an_ideal_solar_cell_0.5_μm_thick_by_direct_absorption_percent": 10.6}, "structure": {"cell": {"a": 6.714, "b": 9.133, "c": 10.5, "alpha": 100.1, "beta": 99.51, "gamma": 91.31}, "sites": [["N", "2i", 0.1586, 0.349, 0.2332], ["N", "2i", 0.2253, 0.429, 0.0203], ["H", "2i", 0.0761, 0.1461, 0.4565], ["H", "2i", 0.1117, 0.4074, 0.4233], ["H", "2i", 0.1114, 0.9375, 0.2715], ["H", "2i", 0.1729, 0.0031, 0.06], ["H", "2i", 0.2286, 0.2065, 0.9261], ["H", "2i", 0.2351, -0.0052, 0.6228], ["H", "2i", 0.2854, 0.3311, 0.7667], ["H", "2i", 0.3509, 0.8797, 0.9259], ["H", "2i", 0.368, 0.5031, 0.6206], ["H", "2i", 0.3838, 0.1551, 0.6122], ["H", "2i", 0.3954, 0.7747, 0.702], ["H", "2i", 0.4955, -0.0182, 0.6148], ["H", "2i", 0.4557, 0.8506, 0.1772], ["Cu", "2i", 0.2106, 0.5507, 0.1892], ["C", "2i", 0.1047, 0.1675, 0.3628], ["C", "2i", 0.124, 0.3145, 0.3455], ["C", "2i", 0.1218, 0.0531, 0.26], ["C", "2i", 0.1562, 0.0891, 0.1421], ["C", "2i", 0.1724, 0.2379, 0.131], ["C", "2i", 0.2099, 0.2867, 0.0129], ["C", "2i", 0.2668, 0.5098, 0.9273], ["C", "2i", 0.2843, 0.6657, 0.9764], ["C", "2i", 0.2981, 0.4507, 0.8004], ["C", "2i", 0.3327, 0.7602, 0.8923], ["C", "2i", 0.3442, 0.5464, 0.7195], ["C", "2i", 0.3593, 0.7004, 0.7659], ["C", "2i", 0.383, 0.0535, 0.6543], ["O", "2i", 0.2565, 0.7158, 0.0976], ["O", "2i", 0.4205, 0.085, 0.7936], ["Br", "2i", 0.206, 0.6986, 0.3948]], "relaxed_in": "r²SCAN+rVV10", "starting_structure": "a measured one from the Crystallography Open Database"}, "ground_state": {"method": "r²SCAN+rVV10", "program": "dft", "energy_above_hull_meV_per_atom": 227, "magnetic_order": "antiferromagnetic", "kind_of_order_is_decided_in_this_method": false}, "notes_on_the_results": {"notes": ["Every transition is moved up by 0.96 eV, which makes the least direct gap 2.38 eV, as in HSE06. The band gap in HSE06 is 2.35 eV, and without phonons nothing is absorbed between the two.", "The transition across r²SCAN+rVV10's least direct gap, at Γ, is forbidden or nearly so: its Kane energy 2|p|²/m is under 0.01 eV. No transition at that point up to 3.0 eV higher has a mean Kane energy of 1 eV.", "Some polarisation reaches 1 per μm at 2.40 eV, and at 2.87 eV all of them do, a spread of 0.47 eV. The first polarisation lies at 44° from b and the last at 39° from c, 89° apart. In between, the strongest absorption falls back to 0.22 per μm, at 2.50 eV.", "Up to 9 eV, the mean ε₂, smoothed by 0.1 eV, has 6 peaks, of which the lowest in energy and the most prominent are 5.3 at 2.9 eV, 2.8 at 3.7 eV, 2.2 at 4.7 eV and 2.8 at 5.8 eV.", "The mean index rises by 0.3357 from 656 to 486 nm, for an Abbe number of 3.4, which doesn't count, since the crystal absorbs at or near those wavelengths.", "Sunlight (AM1.5G) offers 8.1 mA/cm² above the band gap of 2.35 eV, of which a film 500 nm thick on a mirror, with no reflection at its front, absorbs 5.6. With only the radiative loss of a perfect absorber with that gap, a film's efficiency would be 10.6%.", "The remaining notes are on the crystal's structure and ground state.", "Its volume ends 6% smaller than in the measured structure from which it began. The calculation leaves out thermal and zero-point expansion.", "The magnetic order is undecided, since the lowest states are too close to rank with confidence."]}, "run_times": {"this_property": ["HSE06 single point with band energies (64 atoms, 12 k-points, bands at 7 k-points, spin-polarised): 2.5 min on 32 vCPUs (Intel Xeon).", "r²SCAN+rVV10 single point with independent-particle optics (64 atoms, 60 k-points, 30-point k-mesh for the optics, 266 bands, k·p interpolation between the k-points, spin-polarised): 7.2 min on 16 vCPUs (Intel Xeon).", "r²SCAN+rVV10 single point with independent-particle optics (64 atoms, 60 k-points, 1 k-point for the optics, 76 empty bands, spin-polarised): 2.7 min on 16 vCPUs (AMD EPYC).", "Together these used 4.0 vCPU-hours."]}}